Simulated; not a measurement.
{"formula": "HfB2O5", "space_group": "P2_1/c", "property": "quasiparticle band gap", "method": {"name": "G₀W₀ from r²SCAN, without phonons or spin–orbit coupling, but for the values that name the coupling", "program": "dft", "known_error": "In our tests on 47 oxides of early transition metals, G₀W₀ from r²SCAN was nearly always too wide: by 0.3 eV on average against ten band gaps, and by 1.2 against 37 edges of absorption. With Ti, V or Cr that is probably partly because our basis is incomplete."}, "notes": ["For the gap with spin–orbit coupling, each band edge is moved as the coupling moves it in r²SCAN.", "Excitons absorb light below this gap: by some tens of meV in a covalent semiconductor, by up to several tenths of an eV in an oxide, and by 1 to 4 eV where molecular ions or separate groups, such as NO₂⁻ or VO₄³⁻, hold them.", "The DFT code gives the quasiparticle levels, and our own scripts extrapolate them in plane waves and k-points and interpolate them onto a denser mesh of k-points.", "Coordinates of k are in the reciprocal axes of the conventional cell."], "values": {"band_gap_eV": 7.19, "gap_type": "indirect", "valence_top_at": "zone-boundary point k = (0.5, 0, 0)", "conduction_bottom_at": "Γ", "least_direct_gap_eV": 7.31, "least_direct_gap_at": "Γ", "numerical_error_eV": 0.1, "quasiparticle_weight_at_valence_top": 0.8, "quasiparticle_weight_at_conduction_bottom": 0.83, "gap_between_the_same_states_in_r²SCAN_eV": 5.01, "gap_between_the_same_states_with_bare_exchange_eV": 15.9, "band_gap_with_spin_orbit_eV": 7.18, "least_direct_gap_with_spin_orbit_eV": 7.3}, "structure": {"cell": {"a": 4.384, "b": 6.906, "c": 8.97, "beta": 90.72}, "sites": [["Hf", "4e", 0.0012, 0.1123, 0.1707], ["B", "4e", 0.4643, 0.0869, 0.6664], ["B", "4e", 0.4727, 0.7293, 0.5764], ["O", "4e", 0.2132, 0.5903, 0.8206], ["O", "4e", 0.2315, 0.5971, 0.532], ["O", "4e", 0.3051, 0.1551, 0.8082], ["O", "4e", 0.3294, 0.6047, 0.1503], ["O", "4e", 0.3471, 0.2217, 0.5547]], "relaxed_in": "r²SCAN", "starting_structure": "a calculated one from the Materials Project"}, "ground_state": {"method": "r²SCAN", "program": "dft", "energy_above_hull_meV_per_atom": 0, "band_gap_eV": 5.01, "band_gap_with_spin_orbit_eV": 5.0, "magnetic_order": "none"}, "notes_on_the_results": {"notes": ["On 24 k-points, with the screening and the empty bands cut off at 100 eV, G₀W₀'s gap is an unconverged 6.69 eV. Extrapolating the mesh, from 8 and 24 points, changes that by 0.00 eV. Extrapolating the basis, by runs with harder PAW files and cutoffs of up to 260 eV on a coarser mesh, and by a remainder that is fitted to higher cutoffs in small cells, changes it by +0.50 eV. The numerical error is about ±0.10 eV, mostly from the basis.", "Spin–orbit coupling changes r²SCAN's gap by under 0.02 eV."]}, "run_times": {"this_property": ["G₀W₀@r²SCAN quasiparticle energies with their ground state, 4 runs (32 atoms): from 26 s (2 k-points, 741 bands, 100 eV screening cutoff) to 76 s (2 k-points, 1,431 bands, 165 eV screening cutoff) on 4 vCPUs (AMD EPYC), summing to 3.4 min.", "G₀W₀@r²SCAN quasiparticle energies with their ground state, 2 runs (32 atoms): 48 s (24 k-points, 741 bands, 100 eV screening cutoff) and 53 s (2 k-points, 2,709 bands, 260 eV screening cutoff) on 16 vCPUs (AMD EPYC).", "r²SCAN single point with band energies (32 atoms, 36 k-points, bands at 10 k-points): 19 s on 4 vCPUs (AMD EPYC).", "r²SCAN+SOC single point with band energies (32 atoms, 36 k-points, with a search for the band edges over many further k-points): 22 s on 16 vCPUs (AMD EPYC).", "Together these used 47 vCPU-minutes."]}}